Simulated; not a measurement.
{"formula": "La2Pt2Au3", "space_group": "C2/m", "property": "Mössbauer parameters", "of": {"nucleus": "197Au"}, "method": {"name": "r²SCAN", "program": "dft", "known_error": "Those of linear gold(I) were 11 to 38% too small, and those of square-planar gold(III) up to 1.9 mm/s off, most of all where the measured one is near zero."}, "notes": ["Spin–orbit coupling is left out, which can move the gradients at and beside Pt and Au. In our tests it moved some heavy elements' by next to nothing, and Bi's in Bi₂Se₃ by over half.", "The line was fitted to shifts from −1.47 to +2.45 mm/s, so one outside that range may be further off."], "structure": {"cell": {"a": 10.291, "b": 4.241, "c": 7.144, "beta": 97.87}, "sites": [["La", "4i", 0.3835, 0, 0.6772], ["Pt", "4i", 0.0944, 0, 0.6485], ["Au", "2a", 0, 0, 0], ["Au", "4i", 0.3009, 0, 0.1219]], "relaxed_in": "r²SCAN", "starting_structure": "a calculated one from the Alexandria database"}, "values": {"sites": {"Au1": {"isomer_shift_mm_per_s": null, "quadrupole_splitting_mm_per_s": -3.11, "Vzz_1e21_V_per_m2": -29.1, "asymmetry": 0.21, "Vzz_axis": "at 29° to its shortest bond (to Pt)"}, "Au2": {"isomer_shift_mm_per_s": null, "quadrupole_splitting_mm_per_s": 2.36, "Vzz_1e21_V_per_m2": 22.1, "asymmetry": 0.2, "Vzz_axis": "at 87° to its shortest bond (to Pt)"}}}, "ground_state": {"method": "r²SCAN", "program": "dft", "energy_above_hull_meV_per_atom": 55, "magnetic_order": "none"}, "notes_on_the_results": {"notes": ["The parameters are for atoms at rest. Velocities are for the γ ray of 77.3 keV. The splitting has the sign of eQVzz, for the ground level's tabulated quadrupole moment Q of +547 mb (Stone, IAEA, INDC(NDS)-0833, 2021). A site's number counts its element's sites in the structure's order.", "At Au1 the isomer shift comes out as +3.75 mm/s.", "At Au2 the isomer shift comes out as +3.19 mm/s.", "By Löwdin's projections in the DFT code, Au1's d orbitals hold 9.70 electrons, and dxy + dx²−y² − (dxz + dyz)/2 − dz² is −0.01, with z along the axis of Vzz; Au2's d orbitals hold 9.68 electrons, and dxy + dx²−y² − (dxz + dyz)/2 − dz² is −0.01, with z along the axis of Vzz. These counts move charge from anions to cations, so they compare only between sites with like neighbours, and to about 0.03 electron. A positive imbalance makes Vzz more positive, but uneven p orbitals, which aren't counted, often outweigh it.", "The isomer shift is against a source in Pt, from the density at the nucleus by a straight line that is fitted to the measured shifts of 12 sites. It misses those by nearly a fifth of their range, so the shift isn't given as a value."]}, "run_times": {"this_property": ["r²SCAN single point with electric field gradients (7 atoms, 2,916 k-points): 73 s on 16 vCPUs (Intel Xeon).", "r²SCAN single point with electric field gradients on a coarser k-mesh as a check (7 atoms, 1,350 k-points): 62 s on 4 vCPUs (Intel Xeon).", "r²SCAN single point (7 atoms, 576 k-points): 15 s on 16 vCPUs (AMD EPYC).", "Together these used 28 vCPU-minutes."]}}